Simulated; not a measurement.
{"formula": "SrMgSbBr", "space_group": "R-3m", "property": "Mössbauer parameters", "of": {"nucleus": "121Sb"}, "method": {"name": "r²SCAN+rVV10", "program": "dft", "known_error": "In our tests its isomer shifts missed 16 measured ones by 0.5 mm/s on average, and its quadrupole couplings missed 83 measured ones of various elements, three of them Sb's, by 10% in the median."}, "notes": ["The parameters are for atoms at rest. Velocities are for the γ ray of 37.13 keV. The coupling is eQVzz, for the ground level's tabulated quadrupole moment Q of −543 mb (Stone, IAEA, INDC(NDS)-0833, 2021).", "The isomer shift is against InSb, from the density at the nucleus by a straight line that is fitted to the measured shifts of 16 sites. In our tests that line put InSb itself at +0.47 mm/s, and not at zero. How well it ranks similar crystals hasn't been tested.", "Spin–orbit coupling is left out, which can move the gradients at and beside Sb. In our tests it moved some heavy elements' by next to nothing, and Bi's in Bi₂Se₃ by over half.", "The remaining notes are on the crystal's structure and ground state.", "The gap in r²SCAN+rVV10 is typically 20 to 30% too narrow, by our tests.", "With spin–orbit coupling a gap in r²SCAN+rVV10 is usually too narrow, so it needn't be nearer the real one than the gap without."], "structure": {"cell": {"a": 4.716, "c": 39.53}, "sites": [["Sr", "6c", 0, 0, 0.0995], ["Mg", "6c", 0, 0, 0.3081], ["Sb", "6c", 0, 0, 0.3813], ["Br", "6c", 0, 0, 0.1987]], "relaxed_in": "r²SCAN+rVV10", "starting_structure": "a calculated one from the Alexandria database"}, "values": {"sites": {"Sb": {"isomer_shift_mm_per_s": 1.66, "quadrupole_coupling_mm_per_s": 0.35, "Vzz_1e21_V_per_m2": -0.79, "asymmetry": 0, "Vzz_axis": "along c (towards a neighbouring Mg)"}}}, "ground_state": {"method": "r²SCAN+rVV10", "program": "dft", "energy_above_hull_meV_per_atom": 23, "magnetic_order": "none"}, "notes_on_the_results": {"notes": ["By Löwdin's projections, Sb's valence shell holds 1.65 s and 4.69 p electrons, of which the p orbital along the axis of Vzz holds 1.57 electrons, and the two across it 1.56 each on average. These counts move charge from anions to cations, so they compare only between sites with like neighbours, and to about 0.03 electron. In our tests an imbalance of under 0.2 electron followed the gradient poorly. In a few test crystals an s electron was worth about −19 mm/s of shift, and a p electron +1."]}, "run_times": {"this_property": ["r²SCAN+rVV10 single point with electric field gradients (8 atoms, 169 k-points): 20 s on 4 vCPUs (Intel Xeon).", "r²SCAN+rVV10 single point (8 atoms, 169 k-points): 26 s on 4 vCPUs (Intel Xeon).", "Together these used 3.1 vCPU-minutes."]}}